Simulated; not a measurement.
{"series": "Loss of a proton from Ce(IV) with n × sulfate, at a net charge of +4 − 2n", "what_changes": "the number of ligands, n", "about": "These values are gathered from the members' own records, and the series may have further members that aren't given here. A pair of members is compared in the methods that have both. The methods disagree on it if two put it in opposite orders, each by more than any stated margin, and it's otherwise too close to tell if one is within that margin. Signs are counted likewise. A percentage is null where the mean size is within the margin. Agreement between methods doesn't show that they're right.", "quantities": [{"quantity": "pKa, with 12 outer waters", "methods_and_checks": ["Single points in def2-TZVPD and SMD water, with any CCSD(T) in a local approximation (DLPNO) and near its basis limit, on B3LYP-D4's structures and vibrations of the lowest forms that a learned potential proposed, at 25 °C. Any CCSD(T) has ωB97M-V's outer waters. All methods share their arrangements, which scatter by about 6 kJ/mol a solute, so small differences between members may be chance. Against 183 pKa values of complexes and oxoacids that were measured, or follow from measured constants, ωB97M-V's values with 12 outer waters were 1.6 powers of ten off on average (26% of their mean size), with a mean error of −0.3. The other methods' average misses were: PBE0-D3(BJ) 2.2, r²SCAN-D4 2.6, CCSD(T) 2.1 (on 81). Between like-charged cases that differ only in the ion or the ligand, the 1548 changes were off by 55% of their measured mean size, and 90% of the 1221 of a power of ten or more had the right sign. Within one oxidation state, the 563 changes were off by 80% of their measured mean size, and 85% of the 362 of a power of ten or more had the right sign. The check of ωB97M-V, whose marks were 2 powers of ten, 50% and 85%, was missed. "], "members": [{"member": "n = 1", "note": "[Ce(SO₄)(H₂O)₇]²⁺ + H₂O ⇌ [Ce(SO₄)(OH)(H₂O)₇]⁺ + H⁺.", "ωB97M-V": -0.7, "PBE0-D3(BJ)": 0.3, "r²SCAN-D4": -0.7}, {"member": "n = 2", "note": "[Ce(SO₄)₂(H₂O)₅] ⇌ [Ce(SO₄)₂(OH)(H₂O)₃]⁻ + H₂O + H⁺.", "ωB97M-V": 2.4, "PBE0-D3(BJ)": 0.4, "r²SCAN-D4": 2.7}], "agreement": {"margin": 0.5, "all methods": {"on_each_member's_sign": {"agree": 0, "disagree": 0, "too_close_to_tell": 2}, "on_each_pair's_order": {"agree": 0, "disagree": 0, "too_close_to_tell": 1}}, "PBE0-D3(BJ) against ωB97M-V": {"on_each_member's_sign": {"agree": 0, "disagree": 0, "too_close_to_tell": 2}, "on_each_pair's_order": {"agree": 0, "disagree": 0, "too_close_to_tell": 1}, "mean_difference": -0.5, "mean_absolute_difference_as_percent_of_the_mean_size": 96.8, "mean_absolute_difference_in_changes_between_members_as_percent_of_their_mean_size": 96.8}, "r²SCAN-D4 against ωB97M-V": {"on_each_member's_sign": {"agree": 2, "disagree": 0}, "on_each_pair's_order": {"agree": 1, "disagree": 0}, "mean_difference": 0.15, "mean_absolute_difference_as_percent_of_the_mean_size": 9.7, "mean_absolute_difference_in_changes_between_members_as_percent_of_their_mean_size": 9.7}}}, {"quantity": "pKa, with no outer waters", "methods_and_checks": ["Single points in def2-TZVPD and SMD water, with any CCSD(T) in a local approximation (DLPNO) and near its basis limit, on B3LYP-D4's structures and vibrations of the lowest forms that a learned potential proposed, at 25 °C. Each species' form was chosen by ωB97M-V, allowing for outer waters, and so needn't be its lowest without them, or in another method. Against 184 pKa values of complexes and oxoacids that were measured, or follow from measured constants, ωB97M-V's values with no outer waters were 3.7 powers of ten off on average (61% of their mean size), with a mean error of −1.6. The other methods' average misses were: PBE0-D3(BJ) 3.7, r²SCAN-D4 3.6, LC-ωPBE-D3(BJ) 3.8, CCSD(T) 4.3 (on 98). Between like-charged cases that differ only in the ion or the ligand, the 1583 changes were off by 91% of their measured mean size, and 87% of the 1256 of a power of ten or more had the right sign. Within one oxidation state, the 564 changes were off by 118% of their measured mean size, and 85% of the 363 of a power of ten or more had the right sign. The check of ωB97M-V, whose marks were 2 powers of ten, 50% and 85%, was missed. "], "members": [{"member": "n = 1", "note": "[Ce(SO₄)(H₂O)₇]²⁺ + H₂O ⇌ [Ce(SO₄)(OH)(H₂O)₇]⁺ + H⁺.", "ωB97M-V": -3.2, "PBE0-D3(BJ)": -1.3, "r²SCAN-D4": -1.9, "LC-ωPBE-D3(BJ)": -1.3}, {"member": "n = 2", "note": "[Ce(SO₄)₂(H₂O)₅] ⇌ [Ce(SO₄)₂(OH)(H₂O)₃]⁻ + H₂O + H⁺.", "ωB97M-V": -2.8, "PBE0-D3(BJ)": -1.0, "r²SCAN-D4": 0.0, "LC-ωPBE-D3(BJ)": -2.1}], "agreement": {"margin": 0.5, "all methods": {"on_each_member's_sign": {"agree": 1, "disagree": 0, "too_close_to_tell": 1}, "on_each_pair's_order": {"agree": 0, "disagree": 1}}, "PBE0-D3(BJ) against ωB97M-V": {"on_each_member's_sign": {"agree": 2, "disagree": 0}, "on_each_pair's_order": {"agree": 0, "disagree": 0, "too_close_to_tell": 1}, "mean_difference": 1.85, "mean_absolute_difference_as_percent_of_the_mean_size": 61.7, "mean_absolute_difference_in_changes_between_members_as_percent_of_their_mean_size": null}, "r²SCAN-D4 against ωB97M-V": {"on_each_member's_sign": {"agree": 1, "disagree": 0, "too_close_to_tell": 1}, "on_each_pair's_order": {"agree": 0, "disagree": 0, "too_close_to_tell": 1}, "mean_difference": 2.05, "mean_absolute_difference_as_percent_of_the_mean_size": 68.3, "mean_absolute_difference_in_changes_between_members_as_percent_of_their_mean_size": null}, "LC-ωPBE-D3(BJ) against ωB97M-V": {"on_each_member's_sign": {"agree": 2, "disagree": 0}, "on_each_pair's_order": {"agree": 0, "disagree": 0, "too_close_to_tell": 1}, "mean_difference": 1.3, "mean_absolute_difference_as_percent_of_the_mean_size": 43.3, "mean_absolute_difference_in_changes_between_members_as_percent_of_their_mean_size": null}}}]}